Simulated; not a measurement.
{"formula": "PrAs", "space_group": "Fm-3m", "property": "optical response and colour of a metal", "method": {"name": "r²SCAN+rVV10", "program": "our DFT code", "known_error": "In our tests on 21 metals, its reflectance near 633 nm missed the measured one by 4 percentage points in the median, but by 19 to 28 in copper, TiN and AuAl₂, and in an earlier test by 38 in VN."}, "notes": ["The spectrum is that of independent particles, without local fields or spin–orbit coupling. The free electrons' damping isn't calculated, but taken as 0.1 eV. The transitions between bands are smeared by 0.1 eV, and their lifetimes, which would smooth peaks and dips, are left out.", "A reflectance is a flat surface's at normal incidence, and the colour is that of its mirror reflection in daylight. They and ε are means over polarisations. The film is free-standing and has that mean ε, and the sunlight is AM1.5G. The sphere is far smaller than the wavelength, and a value for a range is a mean over photon energy. The dip is the lowest clear local minimum from 390 to 750 nm, and its place is only rough.", "The 4f electrons of Pr are held in the core, so every transition from or to them is missing.", "The lowest plasmon is taken as the first energy at which ε₁ rises through zero with an ε₂ under 2, or under 5 if that zero is sharp. The strongest peak of energy loss can lie far higher. Over 8 eV ε₁ often grazes zero, so the plasmon can be many eV wide, and another zero could have counted. Its energy hasn't been tested against measurement.", "The remaining notes are on the crystal's structure and ground state.", "Pr is calculated as trivalent, with its 4f electrons held in the core, so their moment and levels are left out. Its PAW file is pslibrary's, regenerated with an added f projector that was set by agreement with VASP."], "structure": {"cell": {"a": 6.068}, "sites": [["Pr", "4a", 0, 0, 0], ["As", "4b", 0.5, 0.5, 0.5]], "relaxed_in": "r²SCAN+rVV10", "starting_structure": "a measured one from the Crystallography Open Database"}, "values": {"unscreened_plasma_energy_of_free_electrons_eV": 1.88, "lowest_plasmon_eV": 10.48, "interband_onset_eV": null, "reflectance_percent": {"450 nm": 35, "550 nm": 33, "633 nm": 35, "650 nm": 35}, "permittivity_at_633_nm": {"ε1": 7.1, "ε2": 9.1}, "dip_in_reflectance": {"wavelength_nm": 540, "reflectance_percent": 33}, "interband_ε2": {"0.5 eV": 5.2, "0.75 eV": 12, "1 eV": 12, "1.25 eV": 12, "1.5 eV": 11, "2 eV": 8.9, "3 eV": 9.2, "5 eV": 9.4}, "colour_CIELAB": {"L*": 65, "a*": 1, "b*": -1, "C*": 2}, "sunlight_absorbed_by_an_opaque_piece_percent": 63, "daylight_through_a_10_nm_film_percent": 43, "absorption_of_a_small_sphere_in_water_um2_per_um3": {"400 to 700 nm": 12, "700 to 1350 nm": 5.7}, "mean_interband_ε2_from_800_to_2500_nm": 11}, "ground_state": {"method": "r²SCAN+rVV10", "program": "our DFT code", "energy_above_hull_meV_per_atom": 0, "magnetic_order_without_4f_moments": "none"}, "notes_on_the_results": {"notes": ["The mean ε₁ first rises through zero at 0.39 eV, but with an ε₂ of 7.9 that is too damped to count as a plasmon. The lowest zero that is sharp, or has little loss, is the plasmon at 10.48 eV.", "Up to 8 eV, the mean ε₂ of the transitions between bands has local peaks of 12 at 0.9 eV and 11 at 3.9 eV. It is already over 1 at 0.3 eV, the lowest energy that is looked at, so no onset is given. A clear window, in which it stays under 1 just above the plasmon, is looked for only where the plasmon lies under 5 eV.", "The absorption of a small sphere of it in water has no strong, clear peak between 0.5 and 5 eV, but rises to 43 μm² per μm³ by 5 eV. The sphere's plasmon needs ε₁ near −3.5 and a small ε₂."]}, "run_times": {"this_property": ["Our DFT code, r²SCAN+rVV10 single point with independent-particle optics (2 atoms, 1,024 k-points, 22 empty bands): 24 s on 4 vCPUs (AMD EPYC)."]}}